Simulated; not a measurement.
{"series": "the step the O vacancy + H₂ → 2 H on its cations, at the O vacancy of amorphous InGaZnO₄ in a stack of amorphous SiO₂ on amorphous InGaZnO₄, by its depth at interface 1, amorphous InGaZnO₄ under amorphous SiO₂", "what_changes": "its depth, and with it the local bonds and strain, which differ from site to site", "about": "These values are gathered from the members' own records, and the series may have further members that aren't given here. A pair of members is compared in the methods that have both. The methods disagree on it if two put it in opposite orders, each by more than any stated margin, and it's otherwise too close to tell if one is within that margin. Signs are counted likewise. A percentage is null where the mean size is within the margin. Agreement between methods doesn't show that they're right.", "quantities": [{"quantity": "the barrier from the start, in eV", "methods_and_checks": ["Plane-wave PAW DFT, with waves that fade out about a cutoff of 510 eV and end at 561, the one k-point (¼, ¼, ¼) and 0.01 eV of Gaussian smearing. A learned potential proposed each route, and r²SCAN and HSE06 each relaxed its ends and its elastic band, unless a member's note says otherwise. The other hybrids are single points on HSE06's path, and the other functionals on r²SCAN's. Each member has its own lowest route, so the partner atoms can differ, as well as what the series changes. A route has a start and an end. Each is this route's own local minimum, with the reactants or the products side by side, and their lowest form can lie well under it. A site alone was relaxed once from the clean stack's structure, with no search for lower forms. Against 10 measured activation energies of H₂'s reaction with dangling bonds and of the H's loss, with zero-point terms, HSE06 was 0.35 eV off on average (16% of their size). That missed our marks, but beat predicting no change between like cases. The others' mean misses were: HISS 0.36 eV (17%), r²SCAN 0.39 eV (18%). At the Si and Ge of a channel, its barriers counted from H₂ in the gas were on average 0.33 eV too low (21%), and its energies to free an H atom 0.48 eV too high (18%). Some of the measured barriers count from H₂ dissolved in the oxide, which could move that first error by 0.1 eV (6%) either way. Those are all in Si, SiGe, SiC or SiO₂, and no other material's, passivant's or step's energy was checked."], "members": [{"member": "at a depth of 1.3 Å (O123, which was bonded to two In and one Ga)", "HSE06": 0.71, "HISS": 0.82, "r²SCAN": 0.62, "r²SCAN+rVV10": 0.63, "RPBE": 0.6}, {"member": "at a depth of 2.2 Å (O130, which was bonded to one Ga, one In and one Zn)", "note": "In HSE06 and r²SCAN an atom over 5 Å away moves by over 0.4 Å between the ends, so the energies may include a change in the stack itself. The two paths differ in whether Zn56–O105 changes, so some of the functionals' spread may come from that.", "HSE06": 0.71, "HISS": 0.8, "r²SCAN": 0.67, "r²SCAN+rVV10": 0.68, "RPBE": 0.67}, {"member": "at a depth of 3.3 Å (O178, which was bonded to two Zn, one Ga and one In)", "note": "In HSE06 and r²SCAN the program warned that an end may lie above its minimum, which would make the barrier from it too low. In HSE06 and r²SCAN an atom over 5 Å away moves by over 0.4 Å between the ends, so the energies may include a change in the stack itself. In HSE06 the path dips at least 0.07 eV under its start on that side of the top, so the barrier from that dip is higher. The two paths differ in whether Zn45–O140 and In37–O214 change, so some of the functionals' spread may come from that.", "HSE06": 0.72, "HISS": 0.74, "r²SCAN": 0.64, "r²SCAN+rVV10": 0.64, "RPBE": 0.83}, {"member": "at a depth of 6.4 Å (O231, which was bonded to one Ga, one In and one Zn)", "note": "In r²SCAN an atom over 5 Å away moves by over 0.4 Å between the ends, so the energies may include a change in the stack itself. In r²SCAN another route's start, with the reactants placed otherwise, lies 0.49 eV under this one's, so the barrier from there is that much higher.", "HSE06": 0.21, "HISS": 0.25, "r²SCAN": 0.09, "r²SCAN+rVV10": 0.07, "RPBE": 0.22}], "agreement": {"margin": 0.05, "all methods": {"on_each_member's_sign": {"agree": 4, "disagree": 0}, "on_each_pair's_order": {"agree": 3, "disagree": 2, "too_close_to_tell": 1}}, "HISS against HSE06": {"on_each_member's_sign": {"agree": 4, "disagree": 0}, "on_each_pair's_order": {"agree": 3, "disagree": 0, "too_close_to_tell": 3}, "mean_difference": 0.065, "mean_absolute_difference_as_percent_of_the_mean_size": 11.1, "mean_absolute_difference_in_changes_between_members_as_percent_of_their_mean_size": 20.9}, "r²SCAN against HSE06": {"on_each_member's_sign": {"agree": 4, "disagree": 0}, "on_each_pair's_order": {"agree": 3, "disagree": 0, "too_close_to_tell": 3}, "mean_difference": -0.0825, "mean_absolute_difference_as_percent_of_the_mean_size": 14.0, "mean_absolute_difference_in_changes_between_members_as_percent_of_their_mean_size": 16.3}, "r²SCAN+rVV10 against HSE06": {"on_each_member's_sign": {"agree": 4, "disagree": 0}, "on_each_pair's_order": {"agree": 3, "disagree": 0, "too_close_to_tell": 3}, "mean_difference": -0.0825, "mean_absolute_difference_as_percent_of_the_mean_size": 14.0, "mean_absolute_difference_in_changes_between_members_as_percent_of_their_mean_size": 21.6}, "RPBE against HSE06": {"on_each_member's_sign": {"agree": 4, "disagree": 0}, "on_each_pair's_order": {"agree": 3, "disagree": 0, "too_close_to_tell": 3}, "mean_difference": -0.0075, "mean_absolute_difference_as_percent_of_the_mean_size": 11.5, "mean_absolute_difference_in_changes_between_members_as_percent_of_their_mean_size": 46.4}}}, {"quantity": "the reverse barrier, in eV", "methods_and_checks": ["Plane-wave PAW DFT, with waves that fade out about a cutoff of 510 eV and end at 561, the one k-point (¼, ¼, ¼) and 0.01 eV of Gaussian smearing. A learned potential proposed each route, and r²SCAN and HSE06 each relaxed its ends and its elastic band, unless a member's note says otherwise. The other hybrids are single points on HSE06's path, and the other functionals on r²SCAN's. Each member has its own lowest route, so the partner atoms can differ, as well as what the series changes. A route has a start and an end. Each is this route's own local minimum, with the reactants or the products side by side, and their lowest form can lie well under it. A site alone was relaxed once from the clean stack's structure, with no search for lower forms. Against 10 measured activation energies of H₂'s reaction with dangling bonds and of the H's loss, with zero-point terms, HSE06 was 0.35 eV off on average (16% of their size). That missed our marks, but beat predicting no change between like cases. The others' mean misses were: HISS 0.36 eV (17%), r²SCAN 0.39 eV (18%). At the Si and Ge of a channel, its barriers counted from H₂ in the gas were on average 0.33 eV too low (21%), and its energies to free an H atom 0.48 eV too high (18%). Some of the measured barriers count from H₂ dissolved in the oxide, which could move that first error by 0.1 eV (6%) either way. Those are all in Si, SiGe, SiC or SiO₂, and no other material's, passivant's or step's energy was checked."], "members": [{"member": "at a depth of 1.3 Å (O123, which was bonded to two In and one Ga)", "HSE06": 0.92, "HISS": 1.19, "r²SCAN": 0.84, "r²SCAN+rVV10": 0.83, "RPBE": 0.51}, {"member": "at a depth of 2.2 Å (O130, which was bonded to one Ga, one In and one Zn)", "note": "In HSE06 and r²SCAN an atom over 5 Å away moves by over 0.4 Å between the ends, so the energies may include a change in the stack itself. The two paths differ in whether Zn56–O105 changes, so some of the functionals' spread may come from that.", "HSE06": 0.76, "HISS": 0.88, "r²SCAN": 0.72, "r²SCAN+rVV10": 0.72, "RPBE": 0.61}, {"member": "at a depth of 3.3 Å (O178, which was bonded to two Zn, one Ga and one In)", "note": "In HSE06 and r²SCAN the program warned that an end may lie above its minimum, which would make the barrier from it too low. In HSE06 and r²SCAN an atom over 5 Å away moves by over 0.4 Å between the ends, so the energies may include a change in the stack itself. In HSE06 the path dips at least 0.07 eV under its start on that side of the top, so the barrier from that dip is higher. The two paths differ in whether Zn45–O140 and In37–O214 change, so some of the functionals' spread may come from that.", "HSE06": 1.31, "HISS": 1.38, "r²SCAN": 1.43, "r²SCAN+rVV10": 1.46, "RPBE": 1.39}, {"member": "at a depth of 6.4 Å (O231, which was bonded to one Ga, one In and one Zn)", "note": "In r²SCAN an atom over 5 Å away moves by over 0.4 Å between the ends, so the energies may include a change in the stack itself. In r²SCAN another route's start, with the reactants placed otherwise, lies 0.49 eV under this one's, so the barrier from there is that much higher.", "HSE06": 1.32, "HISS": 1.56, "r²SCAN": 1.26, "r²SCAN+rVV10": 1.26, "RPBE": 0.95}], "agreement": {"margin": 0.05, "all methods": {"on_each_member's_sign": {"agree": 4, "disagree": 0}, "on_each_pair's_order": {"agree": 4, "disagree": 2}}, "HISS against HSE06": {"on_each_member's_sign": {"agree": 4, "disagree": 0}, "on_each_pair's_order": {"agree": 5, "disagree": 0, "too_close_to_tell": 1}, "mean_difference": 0.175, "mean_absolute_difference_as_percent_of_the_mean_size": 16.2, "mean_absolute_difference_in_changes_between_members_as_percent_of_their_mean_size": 34.8}, "r²SCAN against HSE06": {"on_each_member's_sign": {"agree": 4, "disagree": 0}, "on_each_pair's_order": {"agree": 5, "disagree": 0, "too_close_to_tell": 1}, "mean_difference": -0.015, "mean_absolute_difference_as_percent_of_the_mean_size": 7.0, "mean_absolute_difference_in_changes_between_members_as_percent_of_their_mean_size": 30.0}, "r²SCAN+rVV10 against HSE06": {"on_each_member's_sign": {"agree": 4, "disagree": 0}, "on_each_pair's_order": {"agree": 5, "disagree": 0, "too_close_to_tell": 1}, "mean_difference": -0.01, "mean_absolute_difference_as_percent_of_the_mean_size": 7.9, "mean_absolute_difference_in_changes_between_members_as_percent_of_their_mean_size": 35.7}, "RPBE against HSE06": {"on_each_member's_sign": {"agree": 4, "disagree": 0}, "on_each_pair's_order": {"agree": 4, "disagree": 1, "too_close_to_tell": 1}, "mean_difference": -0.213, "mean_absolute_difference_as_percent_of_the_mean_size": 23.4, "mean_absolute_difference_in_changes_between_members_as_percent_of_their_mean_size": 81.6}}}, {"quantity": "the reaction energy, in eV", "methods_and_checks": ["Plane-wave PAW DFT, with waves that fade out about a cutoff of 510 eV and end at 561, the one k-point (¼, ¼, ¼) and 0.01 eV of Gaussian smearing. A learned potential proposed each route, and r²SCAN and HSE06 each relaxed its ends and its elastic band, unless a member's note says otherwise. The other hybrids are single points on HSE06's path, and the other functionals on r²SCAN's. Each member has its own lowest route, so the partner atoms can differ, as well as what the series changes. A route has a start and an end. Each is this route's own local minimum, with the reactants or the products side by side, and their lowest form can lie well under it. A site alone was relaxed once from the clean stack's structure, with no search for lower forms. Against 10 measured activation energies of H₂'s reaction with dangling bonds and of the H's loss, with zero-point terms, HSE06 was 0.35 eV off on average (16% of their size). That missed our marks, but beat predicting no change between like cases. The others' mean misses were: HISS 0.36 eV (17%), r²SCAN 0.39 eV (18%). At the Si and Ge of a channel, its barriers counted from H₂ in the gas were on average 0.33 eV too low (21%), and its energies to free an H atom 0.48 eV too high (18%). Some of the measured barriers count from H₂ dissolved in the oxide, which could move that first error by 0.1 eV (6%) either way. Those are all in Si, SiGe, SiC or SiO₂, and no other material's, passivant's or step's energy was checked."], "members": [{"member": "at a depth of 1.3 Å (O123, which was bonded to two In and one Ga)", "HSE06": -0.21, "HISS": -0.37, "r²SCAN": -0.22, "r²SCAN+rVV10": -0.2, "RPBE": 0.09}, {"member": "at a depth of 2.2 Å (O130, which was bonded to one Ga, one In and one Zn)", "note": "In HSE06 and r²SCAN an atom over 5 Å away moves by over 0.4 Å between the ends, so the energies may include a change in the stack itself. The two paths differ in whether Zn56–O105 changes, so some of the functionals' spread may come from that.", "HSE06": -0.06, "HISS": -0.08, "r²SCAN": -0.06, "r²SCAN+rVV10": -0.04, "RPBE": 0.06}, {"member": "at a depth of 3.3 Å (O178, which was bonded to two Zn, one Ga and one In)", "note": "In HSE06 and r²SCAN the program warned that an end may lie above its minimum, which would make the barrier from it too low. In HSE06 and r²SCAN an atom over 5 Å away moves by over 0.4 Å between the ends, so the energies may include a change in the stack itself. In HSE06 the path dips at least 0.07 eV under its start on that side of the top, so the barrier from that dip is higher. The two paths differ in whether Zn45–O140 and In37–O214 change, so some of the functionals' spread may come from that.", "HSE06": -0.59, "HISS": -0.64, "r²SCAN": -0.78, "r²SCAN+rVV10": -0.82, "RPBE": -0.56}, {"member": "at a depth of 6.4 Å (O231, which was bonded to one Ga, one In and one Zn)", "note": "In r²SCAN an atom over 5 Å away moves by over 0.4 Å between the ends, so the energies may include a change in the stack itself. In r²SCAN another route's start, with the reactants placed otherwise, lies 0.49 eV under this one's, so the barrier from there is that much higher.", "HSE06": -1.12, "HISS": -1.3, "r²SCAN": -1.16, "r²SCAN+rVV10": -1.19, "RPBE": -0.73}], "agreement": {"margin": 0.05, "all methods": {"on_each_member's_sign": {"agree": 2, "disagree": 2}, "on_each_pair's_order": {"agree": 5, "disagree": 0, "too_close_to_tell": 1}}, "HISS against HSE06": {"on_each_member's_sign": {"agree": 4, "disagree": 0}, "on_each_pair's_order": {"agree": 6, "disagree": 0}, "mean_difference": -0.102, "mean_absolute_difference_as_percent_of_the_mean_size": 20.7, "mean_absolute_difference_in_changes_between_members_as_percent_of_their_mean_size": 16.6}, "r²SCAN against HSE06": {"on_each_member's_sign": {"agree": 4, "disagree": 0}, "on_each_pair's_order": {"agree": 6, "disagree": 0}, "mean_difference": -0.06, "mean_absolute_difference_as_percent_of_the_mean_size": 12.1, "mean_absolute_difference_in_changes_between_members_as_percent_of_their_mean_size": 16.9}, "r²SCAN+rVV10 against HSE06": {"on_each_member's_sign": {"agree": 3, "disagree": 0, "too_close_to_tell": 1}, "on_each_pair's_order": {"agree": 6, "disagree": 0}, "mean_difference": -0.0675, "mean_absolute_difference_as_percent_of_the_mean_size": 16.7, "mean_absolute_difference_in_changes_between_members_as_percent_of_their_mean_size": 23.3}, "RPBE against HSE06": {"on_each_member's_sign": {"agree": 2, "disagree": 2}, "on_each_pair's_order": {"agree": 5, "disagree": 0, "too_close_to_tell": 1}, "mean_difference": 0.21, "mean_absolute_difference_as_percent_of_the_mean_size": 42.4, "mean_absolute_difference_in_changes_between_members_as_percent_of_their_mean_size": 35.4}}}, {"quantity": "the top's height over the separated reactants, with the site neutral, any molecule in the gas and any carrier at the band edge of amorphous InGaZnO₄, in eV", "methods_and_checks": ["Plane-wave PAW DFT, with waves that fade out about a cutoff of 510 eV and end at 561, the one k-point (¼, ¼, ¼) and 0.01 eV of Gaussian smearing. A learned potential proposed each route, and r²SCAN and HSE06 each relaxed its ends and its elastic band, unless a member's note says otherwise. The other hybrids are single points on HSE06's path, and the other functionals on r²SCAN's. Each member has its own lowest route, so the partner atoms can differ, as well as what the series changes. A route has a start and an end. Each is this route's own local minimum, with the reactants or the products side by side, and their lowest form can lie well under it. A site alone was relaxed once from the clean stack's structure, with no search for lower forms. Against 10 measured activation energies of H₂'s reaction with dangling bonds and of the H's loss, with zero-point terms, HSE06 was 0.35 eV off on average (16% of their size). That missed our marks, but beat predicting no change between like cases. The others' mean misses were: HISS 0.36 eV (17%), r²SCAN 0.39 eV (18%). At the Si and Ge of a channel, its barriers counted from H₂ in the gas were on average 0.33 eV too low (21%), and its energies to free an H atom 0.48 eV too high (18%). Some of the measured barriers count from H₂ dissolved in the oxide, which could move that first error by 0.1 eV (6%) either way. Those are all in Si, SiGe, SiC or SiO₂, and no other material's, passivant's or step's energy was checked."], "members": [{"member": "at a depth of 1.3 Å (O123, which was bonded to two In and one Ga)", "HSE06": 1.45, "HISS": 1.56, "r²SCAN": 1.47, "r²SCAN+rVV10": 1.41, "RPBE": 1.58}, {"member": "at a depth of 2.2 Å (O130, which was bonded to one Ga, one In and one Zn)", "note": "In HSE06 and r²SCAN an atom over 5 Å away moves by over 0.4 Å between the ends, so the energies may include a change in the stack itself. The two paths differ in whether Zn56–O105 changes, so some of the functionals' spread may come from that.", "HSE06": 1.15, "HISS": 1.2, "r²SCAN": 1.04, "r²SCAN+rVV10": 0.94, "RPBE": 1.38}, {"member": "at a depth of 6.4 Å (O231, which was bonded to one Ga, one In and one Zn)", "note": "In r²SCAN an atom over 5 Å away moves by over 0.4 Å between the ends, so the energies may include a change in the stack itself. In r²SCAN another route's start, with the reactants placed otherwise, lies 0.49 eV under this one's, so the barrier from there is that much higher.", "HSE06": 1.59, "HISS": 1.6, "r²SCAN": 1.43, "r²SCAN+rVV10": 1.3, "RPBE": 1.9}], "agreement": {"margin": 0.05, "all methods": {"on_each_member's_sign": {"agree": 3, "disagree": 0}, "on_each_pair's_order": {"agree": 2, "disagree": 1}}, "HISS against HSE06": {"on_each_member's_sign": {"agree": 3, "disagree": 0}, "on_each_pair's_order": {"agree": 2, "disagree": 0, "too_close_to_tell": 1}, "mean_difference": 0.0567, "mean_absolute_difference_as_percent_of_the_mean_size": 4.1, "mean_absolute_difference_in_changes_between_members_as_percent_of_their_mean_size": 22.7}, "r²SCAN against HSE06": {"on_each_member's_sign": {"agree": 3, "disagree": 0}, "on_each_pair's_order": {"agree": 2, "disagree": 0, "too_close_to_tell": 1}, "mean_difference": -0.0833, "mean_absolute_difference_as_percent_of_the_mean_size": 6.9, "mean_absolute_difference_in_changes_between_members_as_percent_of_their_mean_size": 40.9}, "r²SCAN+rVV10 against HSE06": {"on_each_member's_sign": {"agree": 3, "disagree": 0}, "on_each_pair's_order": {"agree": 2, "disagree": 1}, "mean_difference": -0.18, "mean_absolute_difference_as_percent_of_the_mean_size": 12.9, "mean_absolute_difference_in_changes_between_members_as_percent_of_their_mean_size": 56.8}, "RPBE against HSE06": {"on_each_member's_sign": {"agree": 3, "disagree": 0}, "on_each_pair's_order": {"agree": 3, "disagree": 0}, "mean_difference": 0.223, "mean_absolute_difference_as_percent_of_the_mean_size": 16.0, "mean_absolute_difference_in_changes_between_members_as_percent_of_their_mean_size": 40.9}}}]}